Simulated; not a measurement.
{"formula": "La2Rh5As2", "space_group": "P4/mmm", "property": "electric field gradients and quadrupole couplings", "method": {"name": "r²SCAN", "program": "dft", "known_error": "In our tests on 74 crystals, 83 quadrupole couplings of various elements lay typically 10% from the measured ones, and within 25% four times in five, though small ones can be far off."}, "notes": ["The gradients are for atoms at rest. Vzz is the tensor's principal value of largest size. A coupling is the size of eQVzz/h, for the isotope's tabulated quadrupole moment Q (Stone, IAEA, INDC(NDS)-0833, 2021). A site's number counts its element's sites in the structure's order."], "caution": "Some of these results are doubtful; see the notes after them.", "values": {"sites": {"La1": {"Vzz_1e21_V_per_m2": -2.87, "asymmetry": 0.0, "isotope": "139La", "quadrupole_coupling_size_MHz": 14.3, "highest_NQR_line_MHz": 3.07}, "La2": {"Vzz_1e21_V_per_m2": -14.3, "asymmetry": 0.0, "isotope": "139La", "quadrupole_coupling_size_MHz": 71.2, "highest_NQR_line_MHz": 15.2}, "Rh1": {"Vzz_1e21_V_per_m2": -7.83, "asymmetry": 0.0}, "Rh2": {"Vzz_1e21_V_per_m2": -4.37, "asymmetry": 0.84}, "As": {"Vzz_1e21_V_per_m2": 14.0, "asymmetry": 0.0, "Vzz_axis": "along c", "isotope": "75As", "quadrupole_coupling_size_MHz": 105, "highest_NQR_line_MHz": 52.7}}}, "structure": {"cell": {"a": 4.273, "c": 9.054}, "sites": [["La", "1a", 0, 0, 0], ["La", "1b", 0, 0, 0.5], ["Rh", "1c", 0.5, 0.5, 0], ["Rh", "4i", 0, 0.5, 0.2321], ["As", "2h", 0.5, 0.5, 0.3451]], "relaxed_in": "r²SCAN", "starting_structure": "a calculated one from the Alexandria database"}, "ground_state": {"method": "r²SCAN", "program": "dft", "energy_above_hull_meV_per_atom": 55, "magnetic_order": "none"}, "notes_on_the_results": {"notes": ["By Löwdin's projections, As's p orbital along the axis of Vzz holds 1.10 electrons, and the two across it 1.21 each on average. These counts move charge from anions to cations, so they compare only between sites with like neighbours, and to about 0.03 electron. In our tests an imbalance of under 0.2 electron followed the gradient poorly.", "At La1, La2, Rh1 and Rh2, a coarser mesh of k-points may change the gradient by up to a quarter, or by 0.04 × 10²¹ V/m² where it is small.", "Where the asymmetry is near 1, Vzz's sign and axis say little."]}, "run_times": {"this_property": ["r²SCAN single point with electric field gradients (9 atoms, 2,352 k-points): 15 s on 16 vCPUs (AMD EPYC).", "r²SCAN single point with electric field gradients (9 atoms, 1,152 k-points): 55 s on 4 vCPUs (Intel Xeon).", "r²SCAN single point (9 atoms, 512 k-points): 40 s on 4 vCPUs (Intel Xeon).", "Together these used 10 vCPU-minutes."]}}